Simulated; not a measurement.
{"series": "one dangling bond's passivants (at H159, a dangling bond on Ga, backed by three N) in a stack of Si₃N₄ on the polar faces of GaN, by the passivant", "what_changes": "the passivant", "about": "These values are gathered from the members' own records, and the series may have further members that aren't given here. A pair of members is compared in the methods that have both. The methods disagree on it if two put it in opposite orders, each by more than any stated margin, and it's otherwise too close to tell if one is within that margin. Signs are counted likewise. A percentage is null where the mean size is within the margin. Agreement between methods doesn't show that they're right.", "quantities": [{"quantity": "the binding energy against the free atoms or radicals, in eV, with the Fermi level at mid-gap in GaN", "methods_and_checks": ["Plane-wave PAW DFT, with waves that fade out about a cutoff of 510 eV and end at 561, the one k-point (¼, ¼, ¼) and 0.01 eV of Gaussian smearing. The meta-GGA r²SCAN and the screened hybrid HSE06 each relaxed all the atoms, at a fixed lattice. The learned potential PET-MAD proposed the forms. Each defect is in its lowest held charge, and a group such as OH is whole unless a note says otherwise. A layer's band edges are calculated apart, in the same functional on a k-mesh, and lined up by the potential at its inner atoms. They are the bulk material's, and lack a thin layer's confinement, though a monolayer's are those of the lone sheet. A crystal's have r²SCAN's shift from spin–orbit coupling, which nothing else has, and a glass's lie in the tails of its bands. Against 10 measured activation energies of H₂'s reaction with dangling bonds and of the H's loss, with zero-point terms, HSE06 was 0.35 eV off on average (16% of their size). That missed our marks, but beat predicting no change between like cases. The others' mean misses were: HISS 0.36 eV (17%), r²SCAN 0.39 eV (18%). At the Si and Ge of a channel, its barriers counted from H₂ in the gas were on average 0.33 eV too low (21%), and its energies to free an H atom 0.48 eV too high (18%). Some of the measured barriers count from H₂ dissolved in the oxide, which could move that first error by 0.1 eV (6%) either way. Those are all in Si, SiGe, SiC or SiO₂, and no other material's, passivant's or step's energy was checked. r²SCAN's anharmonic X–H stretches were on average 2.6% from 12 measured ones, some of them on free surfaces. That failed our check, as it did no better between like cases than predicting no change. Against 10 measured levels of dangling bonds at Si and SiC under SiO₂, HSE06 was 0.58 eV off on average (28% of the gap). That failed our check, as it did no better between like cases than predicting no change. On Si its +1/0 levels were on average 0.31 eV too low (28%), and its 0/−1 levels 0.13 eV too high (12%). On SiC those of a C adatom over a second-layer C, which may not be the measured centre, were 2.01 eV too high (62%). On the hollow site, which was tried afterwards, its +1/0 level was 0.43 eV too low (13%), and its 0/−1 level 0.92 eV too high (28%). Against 46 measured levels of main-group defects in bulk crystals, placed in the middle of such stacks' channels, HSE06 gave a value for 43, and was 0.13 eV off on average (7% of the gap). That missed our marks, but beat predicting no change between like cases. Against 24 measured levels of transition metals placed likewise, HSE06 was 0.18 eV off on average (13% of the gap). That passed our check. Against 9 measured levels in insulators, which are less surely assigned, HSE06 gave a value for 7, and was 0.54 eV off on average (8% of the insulator's calculated gap), mostly too low. That missed our marks, but beat predicting no change between like cases. Against 36 measured valence offsets at insulators, HSE06 was 0.73 eV off on average (36% of their size), mostly too low. That missed our marks, but beat predicting no change between like cases. HSE06's isotropic hyperfine couplings were a median of 22% from 9 measured ones. That missed our marks, but beat predicting no change between like cases. For Si₃N₄ on the polar faces of GaN, the HSE06 barrier for holes from amorphous Si₃N₄ into GaN, at its (0001) face, is 0.10 eV (23%) over the median of 4 laboratories' measurements, which span 1.6 eV. For Si₃N₄ on the polar faces of GaN, the HSE06 barrier for holes from GaN into amorphous Si₃N₄, at its (000-1) face, is 0.51 eV (11% of the latter layer's calculated gap) under the median of 2 laboratories' measurements. At the nitride's K centre (a dangling bond on Si with three N behind it), HSE06 had the neutral's spin on that Si, as measured, at 6 of 6 sites, and the measured negative U at 2 of 6 sites (with no value at 1). The mean of its two levels was 1.22 eV too low (27% of the gap). This is no independent check. "], "members": [{"member": "F", "note": "At mid-gap HSE06 has the charge +1 when bare, and 0 with the passivant. The stack was built round an H atom at this site, so a larger passivant may have less room than one that was there as the insulator grew.", "HSE06": 4.65, "HISS": 4.85, "r²SCAN": 5.1}, {"member": "H", "note": "At mid-gap HSE06 has the charge +1 when bare, and 0 with the passivant. In HSE06's charge −1 the passivant has left the defect's own atoms, and bonds to Si194. In HSE06's charge −2 the passivant has left the defect's own atoms, and bonds to Si194. At the valence edge the capped site is only metastable, as HSE06 puts it 2.95 eV over the bare defect and a separate proton. The energies given are the capped site's, and no form with the H as a proton beside the bare defect is counted. With the passivant: In HSE06's charge −1 and −2 every held start rebonded, so that the defect left the site at which it was made, or spread into the glass. A level to a charge that stayed includes that rearrangement, which needn't be undone when the carrier returns. With the passivant: In HSE06's charge −1 and −2 one of the stack's own H atoms has left its bond (N185–H186), which makes another defect. Its energy and levels include that reaction.", "HSE06": 2.37, "HISS": 2.49, "r²SCAN": 2.67}, {"member": "NH₂", "note": "At mid-gap HSE06 has the charge +1 when bare, and 0 with the passivant. The stack was built round an H atom at this site, so a larger passivant may have less room than one that was there as the insulator grew.", "HSE06": 1.75, "HISS": 1.94, "r²SCAN": 2.06}, {"member": "O", "note": "At mid-gap HSE06 has the charge +1 when bare, and −1 with the passivant. The stack was built round an H atom at this site, so a larger passivant may have less room than one that was there as the insulator grew. In HSE06 the passivant isn't only a cap, as it also bonds to other atoms: in charge +1 and 0, Si229; in charge −1, Si194. Such a charge's energies aren't those of one bond. With the passivant: In HSE06's charge +1, 0 and −1 one of the stack's own H atoms has left its bond (N155–H156), which makes another defect. Its energy and levels include that reaction.", "HSE06": 5.58, "HISS": 5.7, "r²SCAN": 6.25}, {"member": "OH", "note": "At mid-gap HSE06 has the charge +1 when bare, and 0 with the passivant. The stack was built round an H atom at this site, so a larger passivant may have less room than one that was there as the insulator grew.", "HSE06": 3.37, "HISS": 3.56, "r²SCAN": 3.77}, {"member": "SH", "note": "At mid-gap HSE06 has the charge +1 when bare, and 0 with the passivant. The stack was built round an H atom at this site, so a larger passivant may have less room than one that was there as the insulator grew. In HSE06 the passivant isn't only a cap, as it also bonds to other atoms: in charge +2, N291. Such a charge's energies aren't those of one bond. With the passivant: In r²SCAN charge +2 lies 0.21 eV lower, by its relaxation alone, once the defect has moved to a site nearby, which isn't counted here. With the passivant: In r²SCAN charge +1 lies 0.41 eV lower, by its relaxation alone, once the defect has moved to a site nearby, which isn't counted here.", "HSE06": 0.37, "HISS": 0.56, "r²SCAN": 0.68}], "agreement": {"margin": 0.05, "all methods": {"on_each_member's_sign": {"agree": 6, "disagree": 0}, "on_each_pair's_order": {"agree": 15, "disagree": 0}}, "HISS against HSE06": {"on_each_member's_sign": {"agree": 6, "disagree": 0}, "on_each_pair's_order": {"agree": 15, "disagree": 0}, "mean_difference": 0.168, "mean_absolute_difference_as_percent_of_the_mean_size": 5.6, "mean_absolute_difference_in_changes_between_members_as_percent_of_their_mean_size": 1.7}, "r²SCAN against HSE06": {"on_each_member's_sign": {"agree": 6, "disagree": 0}, "on_each_pair's_order": {"agree": 15, "disagree": 0}, "mean_difference": 0.407, "mean_absolute_difference_as_percent_of_the_mean_size": 13.5, "mean_absolute_difference_in_changes_between_members_as_percent_of_their_mean_size": 6.6}}}, {"quantity": "the energy that passivation takes up, in eV, with atoms exchanged with their elements and the Fermi level at mid-gap in GaN", "methods_and_checks": ["Plane-wave PAW DFT, with waves that fade out about a cutoff of 510 eV and end at 561, the one k-point (¼, ¼, ¼) and 0.01 eV of Gaussian smearing. The meta-GGA r²SCAN and the screened hybrid HSE06 each relaxed all the atoms, at a fixed lattice. The learned potential PET-MAD proposed the forms. Each defect is in its lowest held charge, and a group such as OH is whole unless a note says otherwise. A layer's band edges are calculated apart, in the same functional on a k-mesh, and lined up by the potential at its inner atoms. They are the bulk material's, and lack a thin layer's confinement, though a monolayer's are those of the lone sheet. A crystal's have r²SCAN's shift from spin–orbit coupling, which nothing else has, and a glass's lie in the tails of its bands. Against 10 measured activation energies of H₂'s reaction with dangling bonds and of the H's loss, with zero-point terms, HSE06 was 0.35 eV off on average (16% of their size). That missed our marks, but beat predicting no change between like cases. The others' mean misses were: HISS 0.36 eV (17%), r²SCAN 0.39 eV (18%). At the Si and Ge of a channel, its barriers counted from H₂ in the gas were on average 0.33 eV too low (21%), and its energies to free an H atom 0.48 eV too high (18%). Some of the measured barriers count from H₂ dissolved in the oxide, which could move that first error by 0.1 eV (6%) either way. Those are all in Si, SiGe, SiC or SiO₂, and no other material's, passivant's or step's energy was checked. r²SCAN's anharmonic X–H stretches were on average 2.6% from 12 measured ones, some of them on free surfaces. That failed our check, as it did no better between like cases than predicting no change. Against 10 measured levels of dangling bonds at Si and SiC under SiO₂, HSE06 was 0.58 eV off on average (28% of the gap). That failed our check, as it did no better between like cases than predicting no change. On Si its +1/0 levels were on average 0.31 eV too low (28%), and its 0/−1 levels 0.13 eV too high (12%). On SiC those of a C adatom over a second-layer C, which may not be the measured centre, were 2.01 eV too high (62%). On the hollow site, which was tried afterwards, its +1/0 level was 0.43 eV too low (13%), and its 0/−1 level 0.92 eV too high (28%). Against 46 measured levels of main-group defects in bulk crystals, placed in the middle of such stacks' channels, HSE06 gave a value for 43, and was 0.13 eV off on average (7% of the gap). That missed our marks, but beat predicting no change between like cases. Against 24 measured levels of transition metals placed likewise, HSE06 was 0.18 eV off on average (13% of the gap). That passed our check. Against 9 measured levels in insulators, which are less surely assigned, HSE06 gave a value for 7, and was 0.54 eV off on average (8% of the insulator's calculated gap), mostly too low. That missed our marks, but beat predicting no change between like cases. Against 36 measured valence offsets at insulators, HSE06 was 0.73 eV off on average (36% of their size), mostly too low. That missed our marks, but beat predicting no change between like cases. HSE06's isotropic hyperfine couplings were a median of 22% from 9 measured ones. That missed our marks, but beat predicting no change between like cases. For Si₃N₄ on the polar faces of GaN, the HSE06 barrier for holes from amorphous Si₃N₄ into GaN, at its (0001) face, is 0.10 eV (23%) over the median of 4 laboratories' measurements, which span 1.6 eV. For Si₃N₄ on the polar faces of GaN, the HSE06 barrier for holes from GaN into amorphous Si₃N₄, at its (000-1) face, is 0.51 eV (11% of the latter layer's calculated gap) under the median of 2 laboratories' measurements. At the nitride's K centre (a dangling bond on Si with three N behind it), HSE06 had the neutral's spin on that Si, as measured, at 6 of 6 sites, and the measured negative U at 2 of 6 sites (with no value at 1). The mean of its two levels was 1.22 eV too low (27% of the gap). This is no independent check. "], "members": [{"member": "F", "note": "At mid-gap HSE06 has the charge +1 when bare, and 0 with the passivant. The stack was built round an H atom at this site, so a larger passivant may have less room than one that was there as the insulator grew.", "HSE06": -3.87, "HISS": -4.2, "r²SCAN": -4.25}, {"member": "Ge in place of the Ga", "note": "At mid-gap HSE06 has the charge +1 when bare, and 0 with the passivant.", "HSE06": 0.98, "HISS": 1.13, "r²SCAN": 0.76}, {"member": "H", "note": "At mid-gap HSE06 has the charge +1 when bare, and 0 with the passivant. In HSE06's charge −1 the passivant has left the defect's own atoms, and bonds to Si194. In HSE06's charge −2 the passivant has left the defect's own atoms, and bonds to Si194. At the valence edge the capped site is only metastable, as HSE06 puts it 2.95 eV over the bare defect and a separate proton. The energies given are the capped site's, and no form with the H as a proton beside the bare defect is counted. With the passivant: In HSE06's charge −1 and −2 every held start rebonded, so that the defect left the site at which it was made, or spread into the glass. A level to a charge that stayed includes that rearrangement, which needn't be undone when the carrier returns. With the passivant: In HSE06's charge −1 and −2 one of the stack's own H atoms has left its bond (N185–H186), which makes another defect. Its energy and levels include that reaction.", "HSE06": -0.11, "HISS": -0.23, "r²SCAN": -0.33}, {"member": "Mg in place of the Ga", "note": "At mid-gap HSE06 has the charge +1 when bare, and 0 with the passivant.", "HSE06": -0.65, "HISS": -0.77, "r²SCAN": -0.93}, {"member": "NH₂", "note": "At mid-gap HSE06 has the charge +1 when bare, and 0 with the passivant. The stack was built round an H atom at this site, so a larger passivant may have less room than one that was there as the insulator grew.", "HSE06": -0.27, "HISS": -0.59, "r²SCAN": -0.57}, {"member": "O", "note": "At mid-gap HSE06 has the charge +1 when bare, and −1 with the passivant. The stack was built round an H atom at this site, so a larger passivant may have less room than one that was there as the insulator grew. In HSE06 the passivant isn't only a cap, as it also bonds to other atoms: in charge +1 and 0, Si229; in charge −1, Si194. Such a charge's energies aren't those of one bond. With the passivant: In HSE06's charge +1, 0 and −1 one of the stack's own H atoms has left its bond (N155–H156), which makes another defect. Its energy and levels include that reaction.", "HSE06": -2.86, "HISS": -3.17, "r²SCAN": -3.42}, {"member": "OH", "note": "At mid-gap HSE06 has the charge +1 when bare, and 0 with the passivant. The stack was built round an H atom at this site, so a larger passivant may have less room than one that was there as the insulator grew.", "HSE06": -2.98, "HISS": -3.33, "r²SCAN": -3.32}, {"member": "SH", "note": "At mid-gap HSE06 has the charge +1 when bare, and 0 with the passivant. The stack was built round an H atom at this site, so a larger passivant may have less room than one that was there as the insulator grew. In HSE06 the passivant isn't only a cap, as it also bonds to other atoms: in charge +2, N291. Such a charge's energies aren't those of one bond. With the passivant: In r²SCAN charge +2 lies 0.21 eV lower, by its relaxation alone, once the defect has moved to a site nearby, which isn't counted here. With the passivant: In r²SCAN charge +1 lies 0.41 eV lower, by its relaxation alone, once the defect has moved to a site nearby, which isn't counted here.", "HSE06": 0.97, "HISS": 0.67, "r²SCAN": 0.76}, {"member": "Si in place of the Ga", "note": "At mid-gap HSE06 has the charge +1 when bare, and +2 with the passivant.", "HSE06": -0.16, "HISS": -0.08, "r²SCAN": -0.2}, {"member": "Zn in place of the Ga", "note": "At mid-gap HSE06 has the charge +1 when bare, and 0 with the passivant.", "HSE06": 0.47, "HISS": 0.45, "r²SCAN": 0.32}], "agreement": {"margin": 0.05, "all methods": {"on_each_member's_sign": {"agree": 10, "disagree": 0}, "on_each_pair's_order": {"agree": 42, "disagree": 1, "too_close_to_tell": 2}}, "HISS against HSE06": {"on_each_member's_sign": {"agree": 10, "disagree": 0}, "on_each_pair's_order": {"agree": 43, "disagree": 0, "too_close_to_tell": 2}, "mean_difference": -0.164, "mean_absolute_difference_as_percent_of_the_mean_size": 15.8, "mean_absolute_difference_in_changes_between_members_as_percent_of_their_mean_size": 10.7}, "r²SCAN against HSE06": {"on_each_member's_sign": {"agree": 10, "disagree": 0}, "on_each_pair's_order": {"agree": 42, "disagree": 1, "too_close_to_tell": 2}, "mean_difference": -0.27, "mean_absolute_difference_as_percent_of_the_mean_size": 20.3, "mean_absolute_difference_in_changes_between_members_as_percent_of_their_mean_size": 8.1}}}, {"quantity": "the level +2/+1 with the passivant, in eV over the valence edge of GaN", "methods_and_checks": ["Plane-wave PAW DFT, with waves that fade out about a cutoff of 510 eV and end at 561, the one k-point (¼, ¼, ¼) and 0.01 eV of Gaussian smearing. The meta-GGA r²SCAN and the screened hybrid HSE06 each relaxed all the atoms, at a fixed lattice. The learned potential PET-MAD proposed the forms. Each defect is in its lowest held charge, and a group such as OH is whole unless a note says otherwise. A layer's band edges are calculated apart, in the same functional on a k-mesh, and lined up by the potential at its inner atoms. They are the bulk material's, and lack a thin layer's confinement, though a monolayer's are those of the lone sheet. A crystal's have r²SCAN's shift from spin–orbit coupling, which nothing else has, and a glass's lie in the tails of its bands. Against 10 measured activation energies of H₂'s reaction with dangling bonds and of the H's loss, with zero-point terms, HSE06 was 0.35 eV off on average (16% of their size). That missed our marks, but beat predicting no change between like cases. The others' mean misses were: HISS 0.36 eV (17%), r²SCAN 0.39 eV (18%). At the Si and Ge of a channel, its barriers counted from H₂ in the gas were on average 0.33 eV too low (21%), and its energies to free an H atom 0.48 eV too high (18%). Some of the measured barriers count from H₂ dissolved in the oxide, which could move that first error by 0.1 eV (6%) either way. Those are all in Si, SiGe, SiC or SiO₂, and no other material's, passivant's or step's energy was checked. r²SCAN's anharmonic X–H stretches were on average 2.6% from 12 measured ones, some of them on free surfaces. That failed our check, as it did no better between like cases than predicting no change. Against 10 measured levels of dangling bonds at Si and SiC under SiO₂, HSE06 was 0.58 eV off on average (28% of the gap). That failed our check, as it did no better between like cases than predicting no change. On Si its +1/0 levels were on average 0.31 eV too low (28%), and its 0/−1 levels 0.13 eV too high (12%). On SiC those of a C adatom over a second-layer C, which may not be the measured centre, were 2.01 eV too high (62%). On the hollow site, which was tried afterwards, its +1/0 level was 0.43 eV too low (13%), and its 0/−1 level 0.92 eV too high (28%). Against 46 measured levels of main-group defects in bulk crystals, placed in the middle of such stacks' channels, HSE06 gave a value for 43, and was 0.13 eV off on average (7% of the gap). That missed our marks, but beat predicting no change between like cases. Against 24 measured levels of transition metals placed likewise, HSE06 was 0.18 eV off on average (13% of the gap). That passed our check. Against 9 measured levels in insulators, which are less surely assigned, HSE06 gave a value for 7, and was 0.54 eV off on average (8% of the insulator's calculated gap), mostly too low. That missed our marks, but beat predicting no change between like cases. Against 36 measured valence offsets at insulators, HSE06 was 0.73 eV off on average (36% of their size), mostly too low. That missed our marks, but beat predicting no change between like cases. HSE06's isotropic hyperfine couplings were a median of 22% from 9 measured ones. That missed our marks, but beat predicting no change between like cases. For Si₃N₄ on the polar faces of GaN, the HSE06 barrier for holes from amorphous Si₃N₄ into GaN, at its (0001) face, is 0.10 eV (23%) over the median of 4 laboratories' measurements, which span 1.6 eV. For Si₃N₄ on the polar faces of GaN, the HSE06 barrier for holes from GaN into amorphous Si₃N₄, at its (000-1) face, is 0.51 eV (11% of the latter layer's calculated gap) under the median of 2 laboratories' measurements. At the nitride's K centre (a dangling bond on Si with three N behind it), HSE06 had the neutral's spin on that Si, as measured, at 6 of 6 sites, and the measured negative U at 2 of 6 sites (with no value at 1). The mean of its two levels was 1.22 eV too low (27% of the gap). This is no independent check. "], "members": [{"member": "Ge in place of the Ga", "HSE06": 1.01, "HISS": 1.38, "TASK": 0.5, "r²SCAN": 0.35}, {"member": "SH", "note": "In HSE06 these two charges are never the lowest together. The stack was built round an H atom at this site, so a larger passivant may have less room than one that was there as the insulator grew. In HSE06 the passivant isn't only a cap, as it also bonds to other atoms: in charge +2, N291. Such a charge's energies aren't those of one bond. With the passivant: In r²SCAN charge +2 lies 0.21 eV lower, by its relaxation alone, once the defect has moved to a site nearby, which isn't counted here. With the passivant: In r²SCAN charge +1 lies 0.41 eV lower, by its relaxation alone, once the defect has moved to a site nearby, which isn't counted here.", "HSE06": 1.23, "HISS": 1.51, "TASK": 0.38, "r²SCAN": 0.51}, {"member": "Si in place of the Ga", "HSE06": 1.67, "HISS": 2.05, "TASK": 1.27, "r²SCAN": 1.0}], "agreement": {"margin": 0.05, "HISS against HSE06": {"on_each_member's_sign": {"agree": 3, "disagree": 0}, "on_each_pair's_order": {"agree": 3, "disagree": 0}, "mean_difference": 0.343, "mean_absolute_difference_as_percent_of_the_mean_size": 26.3, "mean_absolute_difference_in_changes_between_members_as_percent_of_their_mean_size": 15.2}, "TASK against HSE06": {"on_each_member's_sign": {"agree": 3, "disagree": 0}, "on_each_pair's_order": {"agree": 2, "disagree": 1}, "mean_difference": -0.587, "mean_absolute_difference_as_percent_of_the_mean_size": 45.0, "mean_absolute_difference_in_changes_between_members_as_percent_of_their_mean_size": 68.2}, "r²SCAN against HSE06": {"on_each_member's_sign": {"agree": 3, "disagree": 0}, "on_each_pair's_order": {"agree": 3, "disagree": 0}, "mean_difference": -0.683, "mean_absolute_difference_as_percent_of_the_mean_size": 52.4, "mean_absolute_difference_in_changes_between_members_as_percent_of_their_mean_size": 9.1}}}, {"quantity": "the level +1/0 with the passivant, in eV over the valence edge of GaN", "methods_and_checks": ["Plane-wave PAW DFT, with waves that fade out about a cutoff of 510 eV and end at 561, the one k-point (¼, ¼, ¼) and 0.01 eV of Gaussian smearing. The meta-GGA r²SCAN and the screened hybrid HSE06 each relaxed all the atoms, at a fixed lattice. The learned potential PET-MAD proposed the forms. Each defect is in its lowest held charge, and a group such as OH is whole unless a note says otherwise. A layer's band edges are calculated apart, in the same functional on a k-mesh, and lined up by the potential at its inner atoms. They are the bulk material's, and lack a thin layer's confinement, though a monolayer's are those of the lone sheet. A crystal's have r²SCAN's shift from spin–orbit coupling, which nothing else has, and a glass's lie in the tails of its bands. Against 10 measured activation energies of H₂'s reaction with dangling bonds and of the H's loss, with zero-point terms, HSE06 was 0.35 eV off on average (16% of their size). That missed our marks, but beat predicting no change between like cases. The others' mean misses were: HISS 0.36 eV (17%), r²SCAN 0.39 eV (18%). At the Si and Ge of a channel, its barriers counted from H₂ in the gas were on average 0.33 eV too low (21%), and its energies to free an H atom 0.48 eV too high (18%). Some of the measured barriers count from H₂ dissolved in the oxide, which could move that first error by 0.1 eV (6%) either way. Those are all in Si, SiGe, SiC or SiO₂, and no other material's, passivant's or step's energy was checked. r²SCAN's anharmonic X–H stretches were on average 2.6% from 12 measured ones, some of them on free surfaces. That failed our check, as it did no better between like cases than predicting no change. Against 10 measured levels of dangling bonds at Si and SiC under SiO₂, HSE06 was 0.58 eV off on average (28% of the gap). That failed our check, as it did no better between like cases than predicting no change. On Si its +1/0 levels were on average 0.31 eV too low (28%), and its 0/−1 levels 0.13 eV too high (12%). On SiC those of a C adatom over a second-layer C, which may not be the measured centre, were 2.01 eV too high (62%). On the hollow site, which was tried afterwards, its +1/0 level was 0.43 eV too low (13%), and its 0/−1 level 0.92 eV too high (28%). Against 46 measured levels of main-group defects in bulk crystals, placed in the middle of such stacks' channels, HSE06 gave a value for 43, and was 0.13 eV off on average (7% of the gap). That missed our marks, but beat predicting no change between like cases. Against 24 measured levels of transition metals placed likewise, HSE06 was 0.18 eV off on average (13% of the gap). That passed our check. Against 9 measured levels in insulators, which are less surely assigned, HSE06 gave a value for 7, and was 0.54 eV off on average (8% of the insulator's calculated gap), mostly too low. That missed our marks, but beat predicting no change between like cases. Against 36 measured valence offsets at insulators, HSE06 was 0.73 eV off on average (36% of their size), mostly too low. That missed our marks, but beat predicting no change between like cases. HSE06's isotropic hyperfine couplings were a median of 22% from 9 measured ones. That missed our marks, but beat predicting no change between like cases. For Si₃N₄ on the polar faces of GaN, the HSE06 barrier for holes from amorphous Si₃N₄ into GaN, at its (0001) face, is 0.10 eV (23%) over the median of 4 laboratories' measurements, which span 1.6 eV. For Si₃N₄ on the polar faces of GaN, the HSE06 barrier for holes from GaN into amorphous Si₃N₄, at its (000-1) face, is 0.51 eV (11% of the latter layer's calculated gap) under the median of 2 laboratories' measurements. At the nitride's K centre (a dangling bond on Si with three N behind it), HSE06 had the neutral's spin on that Si, as measured, at 6 of 6 sites, and the measured negative U at 2 of 6 sites (with no value at 1). The mean of its two levels was 1.22 eV too low (27% of the gap). This is no independent check. "], "members": [{"member": "Ge in place of the Ga", "HSE06": 1.42, "HISS": 1.87, "TASK": 0.98, "r²SCAN": 0.86}, {"member": "O", "note": "In HSE06 these two charges are never the lowest together. The stack was built round an H atom at this site, so a larger passivant may have less room than one that was there as the insulator grew. In HSE06 the passivant isn't only a cap, as it also bonds to other atoms: in charge +1 and 0, Si229; in charge −1, Si194. Such a charge's energies aren't those of one bond. With the passivant: In HSE06's charge +1, 0 and −1 one of the stack's own H atoms has left its bond (N155–H156), which makes another defect. Its energy and levels include that reaction.", "HSE06": 1.51, "HISS": 1.9, "TASK": 0.51}, {"member": "SH", "note": "In HSE06 these two charges are never the lowest together. The stack was built round an H atom at this site, so a larger passivant may have less room than one that was there as the insulator grew. In HSE06 the passivant isn't only a cap, as it also bonds to other atoms: in charge +2, N291. Such a charge's energies aren't those of one bond. With the passivant: In r²SCAN charge +2 lies 0.21 eV lower, by its relaxation alone, once the defect has moved to a site nearby, which isn't counted here. With the passivant: In r²SCAN charge +1 lies 0.41 eV lower, by its relaxation alone, once the defect has moved to a site nearby, which isn't counted here.", "HSE06": 0.82, "HISS": 1.04, "TASK": 0.39, "r²SCAN": 0.45}, {"member": "Si in place of the Ga", "HSE06": 2.28, "HISS": 2.82, "TASK": 2.06, "r²SCAN": 1.76}], "agreement": {"margin": 0.05, "HISS against HSE06": {"on_each_member's_sign": {"agree": 4, "disagree": 0}, "on_each_pair's_order": {"agree": 5, "disagree": 0, "too_close_to_tell": 1}, "mean_difference": 0.4, "mean_absolute_difference_as_percent_of_the_mean_size": 26.5, "mean_absolute_difference_in_changes_between_members_as_percent_of_their_mean_size": 22.8}, "TASK against HSE06": {"on_each_member's_sign": {"agree": 4, "disagree": 0}, "on_each_pair's_order": {"agree": 5, "disagree": 1}, "mean_difference": -0.522, "mean_absolute_difference_as_percent_of_the_mean_size": 34.7, "mean_absolute_difference_in_changes_between_members_as_percent_of_their_mean_size": 52.6}, "r²SCAN against HSE06": {"on_each_member's_sign": {"agree": 3, "disagree": 0}, "on_each_pair's_order": {"agree": 3, "disagree": 0}, "mean_difference": -0.483, "mean_absolute_difference_as_percent_of_the_mean_size": 32.1, "mean_absolute_difference_in_changes_between_members_as_percent_of_their_mean_size": 13.0}}}, {"quantity": "the level 0/−1 with the passivant, in eV over the valence edge of GaN", "methods_and_checks": ["Plane-wave PAW DFT, with waves that fade out about a cutoff of 510 eV and end at 561, the one k-point (¼, ¼, ¼) and 0.01 eV of Gaussian smearing. The meta-GGA r²SCAN and the screened hybrid HSE06 each relaxed all the atoms, at a fixed lattice. The learned potential PET-MAD proposed the forms. Each defect is in its lowest held charge, and a group such as OH is whole unless a note says otherwise. A layer's band edges are calculated apart, in the same functional on a k-mesh, and lined up by the potential at its inner atoms. They are the bulk material's, and lack a thin layer's confinement, though a monolayer's are those of the lone sheet. A crystal's have r²SCAN's shift from spin–orbit coupling, which nothing else has, and a glass's lie in the tails of its bands. Against 10 measured activation energies of H₂'s reaction with dangling bonds and of the H's loss, with zero-point terms, HSE06 was 0.35 eV off on average (16% of their size). That missed our marks, but beat predicting no change between like cases. The others' mean misses were: HISS 0.36 eV (17%), r²SCAN 0.39 eV (18%). At the Si and Ge of a channel, its barriers counted from H₂ in the gas were on average 0.33 eV too low (21%), and its energies to free an H atom 0.48 eV too high (18%). Some of the measured barriers count from H₂ dissolved in the oxide, which could move that first error by 0.1 eV (6%) either way. Those are all in Si, SiGe, SiC or SiO₂, and no other material's, passivant's or step's energy was checked. r²SCAN's anharmonic X–H stretches were on average 2.6% from 12 measured ones, some of them on free surfaces. That failed our check, as it did no better between like cases than predicting no change. Against 10 measured levels of dangling bonds at Si and SiC under SiO₂, HSE06 was 0.58 eV off on average (28% of the gap). That failed our check, as it did no better between like cases than predicting no change. On Si its +1/0 levels were on average 0.31 eV too low (28%), and its 0/−1 levels 0.13 eV too high (12%). On SiC those of a C adatom over a second-layer C, which may not be the measured centre, were 2.01 eV too high (62%). On the hollow site, which was tried afterwards, its +1/0 level was 0.43 eV too low (13%), and its 0/−1 level 0.92 eV too high (28%). Against 46 measured levels of main-group defects in bulk crystals, placed in the middle of such stacks' channels, HSE06 gave a value for 43, and was 0.13 eV off on average (7% of the gap). That missed our marks, but beat predicting no change between like cases. Against 24 measured levels of transition metals placed likewise, HSE06 was 0.18 eV off on average (13% of the gap). That passed our check. Against 9 measured levels in insulators, which are less surely assigned, HSE06 gave a value for 7, and was 0.54 eV off on average (8% of the insulator's calculated gap), mostly too low. That missed our marks, but beat predicting no change between like cases. Against 36 measured valence offsets at insulators, HSE06 was 0.73 eV off on average (36% of their size), mostly too low. That missed our marks, but beat predicting no change between like cases. HSE06's isotropic hyperfine couplings were a median of 22% from 9 measured ones. That missed our marks, but beat predicting no change between like cases. For Si₃N₄ on the polar faces of GaN, the HSE06 barrier for holes from amorphous Si₃N₄ into GaN, at its (0001) face, is 0.10 eV (23%) over the median of 4 laboratories' measurements, which span 1.6 eV. For Si₃N₄ on the polar faces of GaN, the HSE06 barrier for holes from GaN into amorphous Si₃N₄, at its (000-1) face, is 0.51 eV (11% of the latter layer's calculated gap) under the median of 2 laboratories' measurements. At the nitride's K centre (a dangling bond on Si with three N behind it), HSE06 had the neutral's spin on that Si, as measured, at 6 of 6 sites, and the measured negative U at 2 of 6 sites (with no value at 1). The mean of its two levels was 1.22 eV too low (27% of the gap). This is no independent check. "], "members": [{"member": "H", "note": "In HSE06 these two charges are never the lowest together. In HSE06's charge −1 the passivant has left the defect's own atoms, and bonds to Si194. In HSE06's charge −2 the passivant has left the defect's own atoms, and bonds to Si194. At the valence edge the capped site is only metastable, as HSE06 puts it 2.95 eV over the bare defect and a separate proton. The energies given are the capped site's, and no form with the H as a proton beside the bare defect is counted. With the passivant: In HSE06's charge −1 and −2 every held start rebonded, so that the defect left the site at which it was made, or spread into the glass. A level to a charge that stayed includes that rearrangement, which needn't be undone when the carrier returns. With the passivant: In HSE06's charge −1 and −2 one of the stack's own H atoms has left its bond (N185–H186), which makes another defect. Its energy and levels include that reaction.", "HSE06": 5.13, "HISS": 5.94, "TASK": 4.67}, {"member": "O", "note": "In HSE06 these two charges are never the lowest together. The stack was built round an H atom at this site, so a larger passivant may have less room than one that was there as the insulator grew. In HSE06 the passivant isn't only a cap, as it also bonds to other atoms: in charge +1 and 0, Si229; in charge −1, Si194. Such a charge's energies aren't those of one bond. With the passivant: In HSE06's charge +1, 0 and −1 one of the stack's own H atoms has left its bond (N155–H156), which makes another defect. Its energy and levels include that reaction.", "HSE06": 0.48, "HISS": 0.78, "TASK": 0.11, "r²SCAN": 0.17}], "agreement": {"margin": 0.05, "HISS against HSE06": {"on_each_member's_sign": {"agree": 2, "disagree": 0}, "on_each_pair's_order": {"agree": 1, "disagree": 0}, "mean_difference": 0.555, "mean_absolute_difference_as_percent_of_the_mean_size": 19.8, "mean_absolute_difference_in_changes_between_members_as_percent_of_their_mean_size": 11.0}, "TASK against HSE06": {"on_each_member's_sign": {"agree": 2, "disagree": 0}, "on_each_pair's_order": {"agree": 1, "disagree": 0}, "mean_difference": -0.415, "mean_absolute_difference_as_percent_of_the_mean_size": 14.8, "mean_absolute_difference_in_changes_between_members_as_percent_of_their_mean_size": 1.9}}}]}